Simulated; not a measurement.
{"formula": "Pb2PdBr6", "space_group": "P2_1/c", "property": "effective masses", "method": {"name": "r²SCAN+rVV10 without spin–orbit coupling or phonons, as the bare bands' conductivity masses, averaged over each edge's carriers at 300 K", "program": "The DFT code and BoltzTraP2 26.3.1"}, "notes": ["A carrier's mass is the harmonic mean over directions.", "The distance to the next band is the least at one k-point, among the states within 0.1 eV of the edge.", "Spin–orbit coupling on its heavy atoms can change the masses markedly.", "Coordinates of k are in the reciprocal axes of the conventional cell.", "The remaining notes are on the crystal's structure and ground state.", "In our tests on compounds of Rh, Ir, Pd, Pt or Au with oxygen or a halogen, the gap in r²SCAN+rVV10 was typically 30 to 50% narrower than HSE06's, which may itself be too wide."], "caution": "Some of these results are doubtful; see the notes after them.", "structure": {"cell": {"a": 9.493, "b": 6.612, "c": 8.338, "beta": 90.5}, "sites": [["Pb", "4e", 0.2771, 0.0459, 0.6174], ["Pd", "2a", 0, 0, 0], ["Br", "4e", 0.0537, 0.193, 0.3453], ["Br", "4e", 0.2452, 0.6156, 0.4737], ["Br", "4e", 0.4418, 0.1466, 0.327]], "relaxed_in": "r²SCAN+rVV10", "starting_structure": "a calculated one from the Materials Project"}, "values": {"electron_mass_mₑ": 2.4, "electron_masses_by_direction_mₑ": {"along b": 1.9, "at 14° from c": 2.2, "at 14° from the normal to the bc plane": 3.7}, "electron_density_of_states_mass_mₑ": 4.5, "effective_density_of_conduction_states_at_300_K_per_cm3": 2.4e+20, "conduction_bottom_at": "near k = (0.5, 0.47, 0)", "distance_to_the_next_conduction_band_eV": 0.0, "hole_mass_mₑ": 4.1, "hole_masses_by_direction_mₑ": {"at 7° from the normal to the ab plane": 2.2, "along b": 5.1, "at 7° from a": 14}, "hole_density_of_states_mass_mₑ": 6.7, "effective_density_of_valence_states_at_300_K_per_cm3": 4.4e+20, "valence_top_at": "near k = (0.12, 0.03, 0.17)", "distance_to_the_next_valence_band_eV": 0.14}, "ground_state": {"method": "r²SCAN+rVV10", "program": "dft", "energy_above_hull_meV_per_atom": 1, "magnetic_order": "none"}, "notes_on_the_results": {"notes": ["HSE06 puts the valence top at zone-boundary point k = (0.5, 0, 0), so the holes' masses may differ from these.", "The gap of these bands, 1.34 eV, is well under HSE06's, 2.39, so their edges may be other states than the real ones, or have other shapes."], "on_the_method": {"known_error": "We have no test on bands as narrow as its holes', whose masses depend strongly on the functional, and whose real carriers often hop as small polarons."}}, "run_times": {"this_property": ["r²SCAN+rVV10 single point with band energies, 6 runs (18 atoms, 24 k-points): from 11 s (bands at 39 k-points) to 51 s (bands at 320 k-points) on 16 vCPUs (AMD EPYC), summing to 2.9 min.", "r²SCAN+rVV10 single point with band energies (18 atoms, 24 k-points, bands at 2 k-points): 18 s on 4 vCPUs (AMD EPYC).", "BoltzTraP2, band interpolation and Boltzmann transport (18 atoms, 6 bands, 641 irreducible k-points): 16 s on 4 vCPUs (Intel Xeon).", "Together these used 49 vCPU-minutes."]}}